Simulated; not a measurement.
{"formula": "PuBrCl3", "space_group": "Cmcm", "property": "magnetic ground state among collinear orders", "method": {"name": "r²SCAN+rVV10", "program": "dft", "known_error": "On compounds of Ce, Yb and the actinides in our tests, it told rightly whether a magnet has a net moment or is an antiferromagnet in 29 of 41, and gave moments to 30 of 43 that have no magnetic order."}, "notes": ["The moments are spins alone, and a site's is that within a sphere whose radius is about 0.4 of its atom's shortest bond.", "A label such as Cl1 counts that element's sites, in the structure's order.", "The values with spin–orbit coupling rest on a further run, with no atom moved and the spins started along c. All the others leave it out. A small change in an actinide's spin doesn't show that the coupling matters little.", "A partly filled 5f shell has several states in r²SCAN, and a calculation can end in one that is up to 0.1 eV per atom above the lowest, with another gap and another ranking of the magnetic orders.", "The moments on plutonium are the spins alone, without the orbital moment, which opposes the spin and is usually as large or larger. The real moments on plutonium, and their order, may be quite different, or they may vanish.", "r²SCAN puts the filled 5f levels of plutonium too high and the empty ones too low, so the real gap may be much wider than r²SCAN's, as it was by 1.5 to 2 eV in our tests of three dioxides."], "caution": "Some of these results are doubtful; see the notes after them.", "values": {"magnetic_order": "ferromagnetic", "kind_of_order_is_decided_in_this_method": false, "net_moment_μB_per_formula_unit": 4.0, "magnetisation_T": 0.31, "site_moments_μB": {"Pu": 3.91, "Br": -0.1, "Cl1": -0.08, "Cl2": -0.04}, "with_spin_orbit": {"sizes_of_spin_moments_μB": {"Pu": 3.7}, "net_spin_moment_μB_per_formula_unit": 3.86}, "without_it_on_the_same_k_points": {"sizes_of_spin_moments_μB": {"Pu": 3.91}, "net_spin_moment_μB_per_formula_unit": 4.0}, "list_of_orders": [{"order": "parallel spins", "energy_meV_per_magnetic_atom": 0}, {"order": "spins opposed in none of the Pu–Pu pairs at 4.16 Å and half at 6.02 Å", "energy_meV_per_magnetic_atom": 0.2}, {"order": "spins opposed in none of the Pu–Pu pairs at 4.16 Å and all at 6.02 Å", "energy_meV_per_magnetic_atom": 0.4}, {"order": "spins opposed in half of the Pu–Pu pairs at 4.16 Å and none at 6.02 Å", "energy_meV_per_magnetic_atom": 0.9}, {"order": "spins opposed in all of the Pu–Pu pairs at 4.16 Å and half at 6.02 Å", "energy_meV_per_magnetic_atom": 1.6}]}, "structure": {"cell": {"a": 8.157, "b": 8.854, "c": 8.325}, "sites": [["Pu", "4c", 0, 0.0051, 0.25], ["Br", "4c", 0, 0.7047, 0.25], ["Cl", "4c", 0, 0.2867, 0.25], ["Cl", "8e", 0.2076, 0, 0]], "relaxed_in": "r²SCAN+rVV10", "starting_structure": "a calculated one from the Alexandria database"}, "ground_state": {"method": "r²SCAN+rVV10", "program": "dft", "energy_above_hull_meV_per_atom": 59}, "notes_on_the_results": {"notes": ["By their coarse meshes of k-points, the list's energies can be several meV off.", "The crystal's relaxation began in space group P2_1/m with 10 atoms in the primitive cell, and ended within 0.03 Å of the higher symmetry of space group Cmcm.", "The magnetic order is undecided, since the lowest states are too close to rank with confidence. One of them has opposed spins and no net moment, and the values are for another.", "This is the lowest state found from 14 collinear starts. The list's distances and energies, per Pu, are from rougher runs with fewer k-points, on the structure relaxed from parallel spins. With the two compared states relaxed and with the full k-points, the best other state lies 0.2 meV per Pu higher. The gap depends on the order: in r²SCAN+rVV10 and on the same k-points, another state, with opposed spins and no net moment, has a gap that is 0.14 eV wider. In the rougher runs, an opposed order at +1.6 meV per Pu has a gap in r²SCAN+rVV10 that is 0.30 eV wider than parallel spins'. The list leaves out further states, from +0.9 up."]}}